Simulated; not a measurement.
{"formula": "Sr2Sb2O2Se3", "space_group": "C2/m", "property": "point defect", "of": {"defect": "Sn on Sb's site"}, "method": {"name": "r²SCAN supercell at one k-point, searched from several starting structures in PBEsol, relaxed in VASP, given its energies by single points in our DFT code, corrected for its size, and set against HSE06's band edges", "program": "VASP 6.6.1 for the supercells' structures, with our DFT code for their energies, our DFT code for the band edges and the permittivity, and pydefect 0.10.1 for the correction", "known_error": "Twenty donors' levels were 0.15 eV from measured ones on average, but the seven deeper than 0.1 eV were 0.4 off and the worst 1.4; formation energies were 0.5 eV off for Schottky and Frenkel pairs, nearly all in halides, and a like calculation of neutral oxygen vacancies was 0.8 eV off. All those tests but the oxygen vacancies' had VASP's energies for the supercells, and not our DFT code's. The cells weren't relaxed again in our DFT code, which would usually change the energies only slightly."}, "notes": ["Only the nearest neighbours are listed, so longer bonds may be left out.", "The remaining notes are on the crystal's structure and ground state.", "A measured crystal that otherwise matches it is reported with a distortion to a lower symmetry, which the calculated one lacks."], "caution": "Some of these results are doubtful; see the notes after them.", "structure": {"cell": {"a": 13.394, "b": 4.036, "c": 9.561, "beta": 123.43}, "sites": [["Sr", "4i", 0.1021, 0, 0.3938], ["Sb", "4i", 0.3082, 0, 0.8553], ["O", "4i", 0.3137, 0, 0.6547], ["Se", "2a", 0, 0, 0], ["Se", "4i", 0.3686, 0, 0.2966]], "relaxed_in": "r²SCAN", "starting_structure": "a calculated one from the Alexandria database"}, "values": {"host_band_gap_eV": 1.16, "stable_charges": [0, -1], "transition_levels": [{"charges": "0/-1", "above_valence_band_eV": 0.0, "below_conduction_band_eV": 1.16, "kind": "shallow acceptor"}], "formation_energy_with_fermi_level_at_valence_band_top_eV": {"0": 0.61, "-1": 0.62}, "formation_energy_with_fermi_level_in_mid_gap_eV": 0.04, "growth_for_these_energies": {"favours_the_defect": "most", "chemical_potentials_from_elements_at_0_K_eV": {"Sn": -0.52, "Sb": 0.0}, "in_equilibrium_with": ["elemental Sb", "solid SrSe from the Materials Project", "solid Sr₃Sb₄Se₉ (structure by analogy)", "solid SrSnO₃ from the Materials Project"]}}, "ground_state": {"method": "r²SCAN", "program": "our DFT code", "energy_above_hull_meV_per_atom": 0, "magnetic_order": "none"}, "notes_on_the_results": {"notes": ["By its imaginary polar vibration the perfect crystal would distort at 0 K, and these numbers are for the undistorted form.", "Charges from +1 to −1 were calculated, in a supercell of 54 atoms whose images lie 10.1 Å apart. There, at one mean-value k-point, away from Γ, VASP relaxed nine defect structures with PBEsol, and then, with r²SCAN, the best at each charge that the defect held. A relaxation stops, often at its first step in the second functional, once it is predicted to gain under 4 meV more in the first or 8 meV in the second, and that gain is counted. One that runs out of steps may have up to 50 meV left. The size correction (after Kumagai and Oba) uses a static permittivity taken as 9 to over 200 by axis. In our DFT code's perturbation theory with r²SCAN a polar vibration is imaginary, at 20i cm⁻¹, so the crystal has no static permittivity of its own, and that vibration is taken as real and very soft.", "Aligned by the mean electrostatic potential, HSE06's valence-band top lies 0.16 eV below r²SCAN's, and its conduction-band bottom 0.07 eV above r²SCAN's, whose gap is 0.93 eV with the supercell's settings. These values leave out spin–orbit coupling, which narrows the ground state's gap by 0.06 eV. Unless it is said below, a deep level stays put while those edges move, so its depth changes by that edge's shift.", "The formation energies and levels are from single points in our DFT code with r²SCAN, at the same k-point, on the structures that VASP relaxed: the perfect cell's and the defect's at charges of +1, 0 and −1. The elements' energies are our DFT code's too, as the chemical potentials are. The structures, the spins, the orbitals that decide which states count and the band masses are VASP's. So are r²SCAN's own gap and band edges above.", "The level (0/−1) is shallow: no deeper state of its hole was found by a search that began in PBEsol, and a hydrogen-like model with a calculated band mass of 0.37 free-electron masses binds it by under 0.01 eV.", "At a charge of −1, it has 1 O at 2.05 Å and 2 Se at 2.96 Å, where Sb had 1 O at 1.96 Å and 2 Se at 2.83 Å.", "With the Fermi level at the valence-band top, the formation energy is 0.85 eV at a charge of +1. By these runs that charge is never stable, and in a larger cell the defect may not keep it.", "O₂ is taken as no richer than at 1000 K and 1 bar, and all else is at 0 K. With the Fermi level less than 0.54 eV below the conduction-band bottom its energy is below zero, so it would form until it had pushed the Fermi level back.", "The remaining notes are on the crystal's structure and ground state.", "Without spin–orbit coupling, a narrow gap in r²SCAN of a compound of Sb, Te, Hg or Tl can be too wide as well as too narrow."]}, "run_times": {"this_property": ["Our DFT code, r²SCAN single point (9 atoms, 48 k-points): 8 s on 4 vCPUs (Intel Xeon).", "Our DFT code, HSE06 single point with band energies (9 atoms, 81 k-points, bands at 6 k-points): 87 s on 16 vCPUs (AMD EPYC).", "Our DFT code, r²SCAN single point with band energies (9 atoms, 108 k-points, bands at 4 k-points): 9 s on 4 vCPUs (AMD EPYC).", "Our DFT code, r²SCAN DFPT Γ-point phonons, permittivity and Born charges with their ground state (9 atoms, 108 k-points, 375-point k-mesh for the density and further k-points of its own for the field's response): 7.3 min on 16 vCPUs (Intel Xeon).", "Our DFT code, r²SCAN DFPT Γ-point phonons with their ground state (9 atoms, 432 k-points): 4.2 min on 16 vCPUs (Intel Xeon).", "pydefect, finite-size charge corrections, 8 runs: 3 to 4 s each on 4 vCPUs (AMD EPYC), summing to 26 s.", "Our DFT code, r²SCAN single point, 4 runs (54 atoms, 1 k-point): from 32 s to 1.7 min (spin-polarised) on 4 vCPUs (Intel Xeon), summing to 4.0 min.", "Its runs, timed or not, include those on the perfect crystal, and any on an element, but not those behind its hull of competing phases."]}}